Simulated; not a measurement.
{"formula": "LuRh3C", "space_group": "Pm-3m", "property": "Seebeck coefficient against doping and temperature", "of": {"carriers": "holes"}, "method": {"name": "Boltzmann equation at a constant relaxation time, on r²SCAN's bands with spin–orbit coupling", "program": "The DFT code and BoltzTraP2 26.3.1", "known_error": "In our tests on six undoped semimetals at 300 K, it had the wrong sign in four, and missed the measured coefficients by 9 to 177 μV/K. In later tests with the DFT code on ScAs and WSi₂, whose bands overlap by over 1 eV, it had the right signs, and missed their small coefficients by up to 7 μV/K. Our only test on a doped crystal whose bands overlap by over 0.1 eV in r²SCAN was Cu₃SbSe₄, which is really a semiconductor, and there it missed measured coefficients by up to 340 μV/K."}, "notes": ["Each mass is that of one parabolic band with as many holes and the same conductivity or Seebeck coefficient. Those are of the holes alone, and count the undoped crystal's own among them.", "While one sign of carrier conducts, the coefficient depends on how the relaxation time changes with energy, and not on its length. The second set of values has scattering in proportion to the density of states, which in doped crystals missed measurements by more, nearly always falling short, and sometimes had the wrong sign. Among undoped semimetals it had the measured sign in CoSi, NbP, NbAs, TaAs and ScAs, but on r²SCAN's bands not in Fe₂VAl.", "Doping only moves the Fermi level in the static crystal's bands, which is crude at 10²¹ per cm³. Phonon drag and polarons are left out, and whether the crystal can be so doped or so heated isn't calculated."], "caution": "Some of these results are doubtful; see the notes after them.", "values": {"net_doping_per_cm3": [1e+18, 1e+19, 1e+20, 1e+21], "seebeck_coefficient_microvolt_per_K": {"300 K": [-11, -10, -7, 54], "600 K": [1, 2, 9, 70], "900 K": [14, 14, 20, 70]}, "seebeck_coefficient_with_scattering_by_density_of_states_microvolt_per_K": {"300 K": [42, 44, 57, -108], "600 K": [38, 38, 36, -32], "900 K": [22, 22, 20, -9]}, "conductivity_over_relaxation_time_1e18_per_ohm_m_s": {"300 K": [42, 42, 41, 60], "600 K": [47, 47, 47, 60], "900 K": [56, 56, 56, 65]}, "undoped_seebeck_coefficient_microvolt_per_K": {"300 K": -11, "600 K": 1, "900 K": 14}, "undoped_seebeck_coefficient_with_scattering_by_density_of_states_microvolt_per_K": {"300 K": 42, "600 K": 38, "900 K": 22}, "undoped_conductivity_over_relaxation_time_1e18_per_ohm_m_s": {"300 K": 42, "600 K": 47, "900 K": 56}, "undoped_carriers_of_each_sign_per_cm3": {"300 K": 3.3e+20, "600 K": 4.1e+20, "900 K": 6e+20}, "fermi_level_below_the_valence_band_top_eV": {"300 K": [0.43, 0.44, 0.45, 0.59], "600 K": [0.43, 0.43, 0.45, 0.55], "900 K": [0.42, 0.42, 0.43, 0.51]}, "conductivity_mass_in_electron_masses": {"300 K": [0.29, 0.29, 0.29, 0.47], "600 K": [0.34, 0.34, 0.35, 0.54], "900 K": [0.46, 0.46, 0.47, 0.63]}, "seebeck_mass_in_electron_masses": {"300 K": [0.31, 0.31, 0.33, 1.9], "600 K": [0.55, 0.56, 0.62, 1.6], "900 K": [0.9, 0.9, 0.96, 1.6]}, "highest_power_factor_over_relaxation_time_1e10_W_per_m_K2_s": {"300 K": 17, "600 K": 29, "900 K": 32}, "doping_at_that_power_factor_per_cm3": {"300 K": 1e+21, "600 K": 1e+21, "900 K": 1e+21}, "seebeck_coefficient_at_that_power_factor_microvolt_per_K": {"300 K": 54, "600 K": 70, "900 K": 70}, "overlap_of_these_bands_eV": 0.51}, "structure": {"cell": {"a": 4.118}, "sites": [["Lu", "1a", 0, 0, 0], ["Rh", "3c", 0, 0.5, 0.5], ["C", "1b", 0.5, 0.5, 0.5]], "relaxed_in": "r²SCAN", "starting_structure": "a calculated one from the Materials Project"}, "ground_state": {"method": "r²SCAN", "program": "dft", "energy_above_hull_meV_per_atom": 27, "magnetic_order": "none"}, "notes_on_the_results": {"notes": ["The undoped crystal's own electrons and holes change the coefficient by 10 μV/K or more up to 10²⁰ per cm³ at 300 K, up to 10²¹ at 600 K and up to 10²¹ at 900 K, and the second set's often at heavier doping and lower temperature too. Those values, of which some even have their sign reversed, hang on the overlap, and on giving electrons and holes the same relaxation time. r²SCAN can close a real gap. HSE06 gives these bands no gap.", "The bands have an overlap of 0.51 eV, against an overlap of 0.89 eV without spin–orbit coupling. A narrow gap or an overlap can change much with the method, and these results with it.", "Within 0.3 eV of their top, the valence bands have maxima at a point near k = (0.5, 0.5, 0.44) (one valley). Here k is in the reciprocal axes of the conventional cell. Valleys with a barrier of under 15 meV between them count as one.", "BoltzTraP2 interpolated the bands from 431 k-points that symmetry leaves distinct, and misses further points in and around the overlap by about 1 meV.", "If the real crystal has a gap, even HSE06 may leave it too narrow or closed, since the structure was relaxed without one, which can move the bonds that set it.", "The undoped values hang on the overlap, and the coefficient above all on the assumption that electrons and holes have the same relaxation time. At 300 K the two sets disagree even in its sign, so the bands alone don't settle it.", "The highest power factor is sought among the dopings of 10¹⁷ to 10²¹ per cm³ that give the coefficient the carriers' own sign, and leave the Fermi level within 0.5 eV of the overlap. At 300, 600 and 900 K it is still rising at one of those limits. At 300, 600 and 900 K its coefficient is under 100 μV/K in size, so the carriers' own conduction of heat would leave a poor thermoelectric."]}, "run_times": {"this_property": ["r²SCAN+SOC single point with band energies, 2 runs (5 atoms, 686 k-points): 20 s (bands at 35 k-points) and 31 s (bands at 66 k-points) on 4 vCPUs (Intel Xeon).", "r²SCAN+SOC single point with band energies, 2 runs (5 atoms, 686 k-points): 5 s (bands at 130 k-points) and 10 s (bands at 232 k-points) on 16 vCPUs.", "BoltzTraP2, band interpolation and Boltzmann transport (5 atoms, 7 bands, 431 irreducible k-points): 31 s on 4 vCPUs (AMD EPYC).", "BoltzTraP2, band interpolation and search for valleys (5 atoms, 7 bands, 431 irreducible k-points): 25 s on 4 vCPUs (AMD EPYC).", "Together these used 11 vCPU-minutes."]}}